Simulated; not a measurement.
{"material": "Si₀.₈₄₃₇₅Ge₀.₁₅₆₂₅/Si₀.₉₆₈₇₅Sn₀.₀₃₁₂₅ on Si(001)", "family": "junctions of silicon, germanium and tin", "design": {"substrate": "Si", "face": "001", "first": "Si0.84375Ge0.15625", "second": "Si0.96875Sn0.03125"}, "junction": "Si₀.₈₄₃₇₅Ge₀.₁₅₆₂₅/Si₀.₉₆₈₇₅Sn₀.₀₃₁₂₅ on Si(001)", "substrate": "Si", "face": "001", "method": "VASP. Each layer is strained to the substrate's lattice and relaxed in r²SCAN+rVV10. Its band edges are HSE06's, plus the shift that spin–orbit coupling gives the valence edge in r²SCAN. A superlattice of the two, relaxed in r²SCAN, lines them up. An alloy's conduction edge is the centre of its lowest unfolded valley. Its valence edge comes from the centre of its cell's three top levels, split again by the standard three-band formula, with its parents' calculated splitting under this strain and the cell's own strength of spin–orbit coupling.", "check_against_measurements": {"summary": "Against 19 measured junctions on (001), the barrier for holes missed by 0.10 eV on average, which passed narrowly. Most were measured by only one laboratory each, 17 have pure silicon as one side, and only three differ in tin, by up to 10%. The four barriers for electrons all join silicon to alloys with at most 35% germanium, so those in germanium-rich or tin alloys are unchecked, as are junctions of germanium with its tin alloys, the (110) face and the gaps.", "properties": {"barrier for holes": {"bar": "met", "least_change_taken_as_resolved": "0.2 eV"}, "barrier for electrons": {"bar": "missed, with only four measured junctions against the six needed, though those were 0.05 eV off on average", "least_change_taken_as_resolved": "0.2 eV"}}}, "limits": "The atoms are at rest and the interfaces abrupt. Each layer is taken as coherent and uniform, whether or not it could be grown so. This method's gaps are mostly too small, by up to about 0.3 eV in cubic III–V compounds, 0.5 in cubic II–VI ones and 0.9 in ZnO, so it can close a narrow gap that is really open. Against the centre of the top levels in cells of 256 atoms, in r²SCAN without spin–orbit coupling, an alloy's valence edge was mostly within 0.04 eV, but up to 0.12 too low in alloys of very unlike anions, whose highest, partly localised level lay up to 0.18 above it. The small cell also mixes the valleys, so the conduction edge can lie 0.3 eV above the cell's lowest level, and is then uncertain by about 0.1.", "definition": "A barrier is the step in energy that a carrier meets in passing from the first layer into the second, as the mean of the superlattice's two interfaces. For electrons it is the second layer's conduction edge less the first's, and for holes the first layer's valence edge less the second's.", "barriers_eV": {"HSE06": {"electrons": -0.054, "holes": 0.026}, "HSE06 with spin–orbit coupling": {"electrons": -0.054, "holes": 0.023}}, "alignment_as_calculated": "of type II, with electrons in the second layer and holes in the first, whose edges lie 0.95 eV apart, though its smaller barrier is near enough to zero for the method's error to change the type", "first_layer": {"material": "Si0.84375Ge0.15625", "cell": "one special quasirandom structure of 32 atoms", "unstrained_a_by_Vegards_law_A": 5.466, "mean_strain_in_plane_percent": -0.62, "strain_along_growth_axis_percent": 0.35, "mean_tensile_stress_in_plane_GPa": -0.9, "mean_bond_lengths_A": {"Ge–Ge": 2.426, "Si–Ge": 2.383, "Si–Si": 2.349}, "band_gap_eV": {"HSE06": 1.032, "HSE06 with spin–orbit coupling": 1.001}, "HSE06_valleys_above_conduction_edge_eV": {"Δ": [0.0, 0.0, 0.09], "X": [0.11, 0.08, 0.19], "L": [0.95, 0.95, 0.95, 0.96], "Γ": [2.14]}, "splitting_of_top_two_valence_bands_from_its_parents_under_this_strain_eV": 0.038, "small_cells_own_highest_level_above_the_valence_edge_eV": -0.001, "structure_before_relaxing": {"cell_A": [[7.682, 0.0, 0.0], [0.0, 7.682, 0.0], [0.0, 0.0, 10.996]], "symbols": ["Si", "Si", "Si", "Si", "Si", "Si", "Si", "Si", "Si", "Si", "Si", "Ge", "Si", "Si", "Si", "Ge", "Ge", "Si", "Si", "Si", "Si", "Si", "Si", "Si", "Si", "Ge", "Si", "Si", "Si", "Si", "Si", "Ge"], "positions_A": [[0.0, 0.0, 0.687], [1.92, 0.0, 2.062], [1.92, 1.92, 3.436], [0.0, 1.92, 4.811], [0.0, 0.0, 6.185], [1.92, 0.0, 7.56], [1.92, 1.92, 8.934], [0.0, 1.92, 10.309], [0.0, 3.841, 0.687], [1.92, 3.841, 2.062], [1.92, 5.762, 3.436], [0.0, 5.762, 4.811], [0.0, 3.841, 6.185], [1.92, 3.841, 7.56], [1.92, 5.762, 8.934], [0.0, 5.762, 10.309], [3.841, 0.0, 0.687], [5.762, 0.0, 2.062], [5.762, 1.92, 3.436], [3.841, 1.92, 4.811], [3.841, 0.0, 6.185], [5.762, 0.0, 7.56], [5.762, 1.92, 8.934], [3.841, 1.92, 10.309], [3.841, 3.841, 0.687], [5.762, 3.841, 2.062], [5.762, 5.762, 3.436], [3.841, 5.762, 4.811], [3.841, 3.841, 6.185], [5.762, 3.841, 7.56], [5.762, 5.762, 8.934], [3.841, 5.762, 10.309]]}, "structure_after_relaxing": {"cell_A": [[7.682, 0.0, 0.0], [0.0, 7.682, 0.0], [0.0, 0.0, 10.97]], "symbols": ["Si", "Si", "Si", "Si", "Si", "Si", "Si", "Si", "Si", "Si", "Si", "Ge", "Si", "Si", "Si", "Ge", "Ge", "Si", "Si", "Si", "Si", "Si", "Si", "Si", "Si", "Ge", "Si", "Si", "Si", "Si", "Si", "Ge"], "positions_A": [[0.001, 0.024, 0.706], [1.9, 0.01, 2.082], [1.917, 1.923, 3.443], [0.004, 1.92, 4.811], [0.003, 0.027, 6.191], [1.924, 0.011, 7.537], [1.92, 1.921, 8.91], [0.004, 1.917, 10.282], [0.024, 3.817, 0.685], [1.923, 3.829, 2.06], [1.94, 5.758, 3.412], [0.003, 5.761, 4.809], [-0.0, 3.814, 6.185], [1.92, 3.83, 7.531], [1.916, 5.762, 8.864], [0.004, 5.765, 10.28], [3.841, 0.029, 0.702], [5.783, 0.011, 2.083], [5.765, 1.901, 3.464], [3.837, 1.917, 4.804], [3.837, 0.004, 6.17], [5.758, 0.011, 7.538], [5.762, 1.925, 8.916], [3.837, 1.94, 10.26], [3.817, 3.813, 0.679], [5.758, 3.831, 2.061], [5.741, 5.782, 3.433], [3.837, 5.765, 4.802], [3.841, 3.837, 6.164], [5.761, 3.83, 7.532], [5.766, 5.758, 8.869], [3.838, 5.74, 10.258]]}}, "second_layer": {"material": "Si0.96875Sn0.03125", "cell": "one special quasirandom structure of 32 atoms", "unstrained_a_by_Vegards_law_A": 5.466, "mean_strain_in_plane_percent": -0.62, "strain_along_growth_axis_percent": 0.43, "mean_tensile_stress_in_plane_GPa": -1.1, "mean_bond_lengths_A": {"Si–Si": 2.351, "Si–Sn": 2.512}, "band_gap_eV": {"HSE06": 1.004, "HSE06 with spin–orbit coupling": 0.971}, "HSE06_valleys_above_conduction_edge_eV": {"Δ": [0.0, 0.0, 0.08], "X": [0.11, 0.11, 0.18], "L": [1.07, 1.07, 1.07, 1.07], "Γ": [2.11]}, "splitting_of_top_two_valence_bands_from_its_parents_under_this_strain_eV": 0.039, "small_cells_own_highest_level_above_the_valence_edge_eV": 0.014, "structure_before_relaxing": {"cell_A": [[7.682, 0.0, 0.0], [0.0, 7.682, 0.0], [0.0, 0.0, 10.996]], "symbols": ["Si", "Si", "Si", "Si", "Si", "Si", "Si", "Si", "Si", "Si", "Si", "Si", "Si", "Si", "Si", "Si", "Si", "Si", "Si", "Si", "Si", "Si", "Si", "Si", "Si", "Si", "Si", "Si", "Si", "Sn", "Si", "Si"], "positions_A": [[0.0, 0.0, 0.687], [1.92, 0.0, 2.062], [1.92, 1.92, 3.436], [0.0, 1.92, 4.811], [0.0, 0.0, 6.185], [1.92, 0.0, 7.56], [1.92, 1.92, 8.934], [0.0, 1.92, 10.309], [0.0, 3.841, 0.687], [1.92, 3.841, 2.062], [1.92, 5.762, 3.436], [0.0, 5.762, 4.811], [0.0, 3.841, 6.185], [1.92, 3.841, 7.56], [1.92, 5.762, 8.934], [0.0, 5.762, 10.309], [3.841, 0.0, 0.687], [5.762, 0.0, 2.062], [5.762, 1.92, 3.436], [3.841, 1.92, 4.811], [3.841, 0.0, 6.185], [5.762, 0.0, 7.56], [5.762, 1.92, 8.934], [3.841, 1.92, 10.309], [3.841, 3.841, 0.687], [5.762, 3.841, 2.062], [5.762, 5.762, 3.436], [3.841, 5.762, 4.811], [3.841, 3.841, 6.185], [5.762, 3.841, 7.56], [5.762, 5.762, 8.934], [3.841, 5.762, 10.309]]}, "structure_after_relaxing": {"cell_A": [[7.682, 0.0, 0.0], [0.0, 7.682, 0.0], [0.0, 0.0, 10.979]], "symbols": ["Si", "Si", "Si", "Si", "Si", "Si", "Si", "Si", "Si", "Si", "Si", "Si", "Si", "Si", "Si", "Si", "Si", "Si", "Si", "Si", "Si", "Si", "Si", "Si", "Si", "Si", "Si", "Si", "Si", "Sn", "Si", "Si"], "positions_A": [[0.02, -0.0, 0.713], [1.92, -0.0, 2.059], [1.92, 1.901, 3.404], [0.018, 1.9, 4.775], [0.002, 0.0, 6.18], [1.92, -0.0, 7.548], [1.92, 1.919, 8.916], [0.02, 1.902, 10.321], [0.0, 3.841, 0.688], [1.92, 3.841, 2.058], [1.92, 5.781, 3.404], [0.018, 5.782, 4.775], [0.114, 3.841, 6.075], [1.92, 3.841, 7.541], [1.92, 5.763, 8.916], [0.02, 5.78, 10.321], [3.821, -0.0, 0.713], [5.762, -0.0, 2.06], [5.762, 1.92, 3.429], [3.823, 1.9, 4.775], [3.839, 0.0, 6.18], [5.762, 0.0, 7.556], [5.762, 1.807, 9.022], [3.821, 1.902, 10.321], [3.841, 3.841, 0.688], [5.762, 3.841, 2.059], [5.762, 5.762, 3.429], [3.823, 5.782, 4.775], [3.727, 3.841, 6.075], [5.762, 3.841, 7.548], [5.762, 5.875, 9.022], [3.821, 5.78, 10.321]]}}, "superlattice_before_relaxing": {"cell_A": [[7.682, 0.0, 0.0], [0.0, 7.682, 0.0], [0.0, 0.0, 32.924]], "symbols": ["Si", "Si", "Si", "Si", "Si", "Si", "Si", "Si", "Si", "Si", "Si", "Ge", "Si", "Si", "Si", "Ge", "Ge", "Si", "Si", "Si", "Si", "Si", "Si", "Si", "Si", "Ge", "Si", "Si", "Si", "Si", "Si", "Ge", "Si", "Si", "Si", "Si", "Si", "Si", "Si", "Ge", "Ge", "Si", "Si", "Si", "Si", "Ge", "Si", "Si", "Si", "Si", "Si", "Si", "Si", "Si", "Si", "Si", "Si", "Si", "Si", "Si", "Si", "Si", "Si", "Si", "Si", "Si", "Si", "Si", "Si", "Si", "Si", "Si", "Si", "Si", "Si", "Si", "Si", "Sn", "Si", "Si", "Si", "Si", "Si", "Si", "Si", "Si", "Si", "Si", "Si", "Si", "Si", "Si", "Si", "Si", "Si", "Si"], "positions_A": [[0.001, 0.024, 0.706], [1.9, 0.01, 2.082], [1.917, 1.923, 3.443], [0.004, 1.92, 4.811], [0.003, 0.027, 6.191], [1.924, 0.011, 7.537], [1.92, 1.921, 8.91], [0.004, 1.917, 10.282], [0.024, 3.817, 0.685], [1.923, 3.829, 2.06], [1.94, 5.758, 3.412], [0.003, 5.761, 4.809], [7.682, 3.814, 6.185], [1.92, 3.83, 7.531], [1.916, 5.762, 8.864], [0.004, 5.765, 10.28], [3.841, 0.029, 0.702], [5.783, 0.011, 2.083], [5.765, 1.901, 3.464], [3.837, 1.917, 4.804], [3.837, 0.004, 6.17], [5.758, 0.011, 7.538], [5.762, 1.925, 8.916], [3.837, 1.94, 10.26], [3.817, 3.813, 0.679], [5.758, 3.831, 2.061], [5.741, 5.782, 3.433], [3.837, 5.765, 4.802], [3.841, 3.837, 6.164], [5.761, 3.83, 7.532], [5.766, 5.758, 8.869], [3.838, 5.74, 10.258], [0.001, 0.024, 11.677], [1.9, 0.01, 13.052], [1.917, 1.923, 14.413], [0.004, 1.92, 15.781], [0.024, 3.817, 11.655], [1.923, 3.829, 13.03], [1.94, 5.758, 14.382], [0.003, 5.761, 15.78], [3.841, 0.029, 11.672], [5.783, 0.011, 13.053], [5.765, 1.901, 14.434], [3.837, 1.917, 15.774], [3.817, 3.813, 11.649], [5.758, 3.831, 13.031], [5.741, 5.782, 14.403], [3.837, 5.765, 15.773], [0.02, 0.0, 17.169], [1.92, 0.0, 18.514], [1.92, 1.901, 19.859], [0.018, 1.9, 21.231], [0.002, 0.0, 22.635], [1.92, 0.0, 24.003], [1.92, 1.919, 25.372], [0.02, 1.902, 26.776], [0.0, 3.841, 17.143], [1.92, 3.841, 18.513], [1.92, 5.781, 19.859], [0.018, 5.782, 21.231], [0.114, 3.841, 22.53], [1.92, 3.841, 23.996], [1.92, 5.763, 25.372], [0.02, 5.78, 26.776], [3.821, 0.0, 17.169], [5.762, 0.0, 18.515], [5.762, 1.92, 19.885], [3.823, 1.9, 21.231], [3.839, 0.0, 22.635], [5.762, 0.0, 24.011], [5.762, 1.807, 25.477], [3.821, 1.902, 26.776], [3.841, 3.841, 17.143], [5.762, 3.841, 18.514], [5.762, 5.762, 19.885], [3.823, 5.782, 21.231], [3.727, 3.841, 22.53], [5.762, 3.841, 24.003], [5.762, 5.875, 25.477], [3.821, 5.78, 26.776], [0.02, 0.0, 28.148], [1.92, 0.0, 29.493], [1.92, 1.901, 30.838], [0.018, 1.9, 32.21], [0.0, 3.841, 28.122], [1.92, 3.841, 29.492], [1.92, 5.781, 30.838], [0.018, 5.782, 32.21], [3.821, 0.0, 28.148], [5.762, 0.0, 29.494], [5.762, 1.92, 30.864], [3.823, 1.9, 32.21], [3.841, 3.841, 28.122], [5.762, 3.841, 29.493], [5.762, 5.762, 30.864], [3.823, 5.782, 32.21]]}, "superlattice_after_relaxing": {"cell_A": [[7.682, 0.0, 0.0], [0.0, 7.682, 0.0], [0.0, 0.0, 32.924]], "symbols": ["Si", "Si", "Si", "Si", "Si", "Si", "Si", "Si", "Si", "Si", "Si", "Ge", "Si", "Si", "Si", "Ge", "Ge", "Si", "Si", "Si", "Si", "Si", "Si", "Si", "Si", "Ge", "Si", "Si", "Si", "Si", "Si", "Ge", "Si", "Si", "Si", "Si", "Si", "Si", "Si", "Ge", "Ge", "Si", "Si", "Si", "Si", "Ge", "Si", "Si", "Si", "Si", "Si", "Si", "Si", "Si", "Si", "Si", "Si", "Si", "Si", "Si", "Si", "Si", "Si", "Si", "Si", "Si", "Si", "Si", "Si", "Si", "Si", "Si", "Si", "Si", "Si", "Si", "Si", "Sn", "Si", "Si", "Si", "Si", "Si", "Si", "Si", "Si", "Si", "Si", "Si", "Si", "Si", "Si", "Si", "Si", "Si", "Si"], "positions_A": [[-0.001, -0.001, 0.683], [1.902, 0.002, 2.062], [1.918, 1.922, 3.42], [0.004, 1.92, 4.793], [0.004, 0.03, 6.18], [1.924, 0.013, 7.528], [1.92, 1.921, 8.904], [0.004, 1.917, 10.278], [0.019, 3.842, 0.67], [1.925, 3.838, 2.044], [1.941, 5.759, 3.405], [0.004, 5.762, 4.802], [7.682, 3.811, 6.174], [1.92, 3.829, 7.522], [1.916, 5.763, 8.854], [0.004, 5.766, 10.275], [3.842, 0.005, 0.671], [5.781, 0.003, 2.066], [5.764, 1.899, 3.444], [3.837, 1.916, 4.787], [3.837, 0.007, 6.16], [5.758, 0.013, 7.529], [5.762, 1.924, 8.91], [3.837, 1.94, 10.256], [3.821, 3.836, 0.659], [5.757, 3.838, 2.052], [5.74, 5.783, 3.429], [3.836, 5.766, 4.797], [3.841, 3.835, 6.154], [5.761, 3.829, 7.523], [5.766, 5.759, 8.861], [3.837, 5.742, 10.253], [0.002, 0.025, 11.677], [1.899, 0.011, 13.059], [1.916, 1.926, 14.425], [-0.001, 1.928, 15.795], [0.025, 3.816, 11.65], [1.923, 3.828, 13.031], [1.939, 5.755, 14.386], [-0.001, 5.754, 15.782], [3.84, 0.031, 11.674], [5.784, 0.012, 13.057], [5.766, 1.907, 14.437], [3.842, 1.922, 15.783], [3.815, 3.813, 11.645], [5.759, 3.829, 13.024], [5.743, 5.776, 14.399], [3.842, 5.76, 15.769], [-0.007, 0.022, 17.157], [1.926, 0.002, 18.473], [1.928, 1.889, 19.853], [0.022, 1.896, 21.229], [0.003, -0.0, 22.64], [1.92, -0.001, 24.009], [1.921, 1.917, 25.378], [0.024, 1.896, 26.785], [-0.001, 3.819, 17.183], [1.928, 3.839, 18.525], [1.922, 5.793, 19.848], [0.022, 5.786, 21.23], [0.117, 3.841, 22.529], [1.92, 3.841, 24.002], [1.921, 5.765, 25.378], [0.024, 5.786, 26.784], [3.849, -0.002, 17.132], [5.757, 0.002, 18.522], [5.755, 1.918, 19.897], [3.819, 1.895, 21.241], [3.839, -0.002, 22.644], [5.762, -0.001, 24.018], [5.761, 1.803, 25.488], [3.817, 1.898, 26.789], [3.843, 3.843, 17.147], [5.754, 3.838, 18.531], [5.76, 5.764, 19.892], [3.819, 5.786, 21.233], [3.724, 3.843, 22.533], [5.762, 3.841, 24.01], [5.761, 5.879, 25.489], [3.817, 5.784, 26.788], [0.03, -0.001, 28.171], [1.919, -0.001, 29.549], [1.913, 1.932, 30.872], [-0.001, 1.922, 32.24], [0.002, 3.842, 28.116], [1.913, 3.841, 29.491], [1.915, 5.749, 30.874], [-0.001, 5.759, 32.239], [3.811, -0.0, 28.173], [5.763, -0.001, 29.501], [5.769, 1.927, 30.858], [3.842, 1.946, 32.205], [3.839, 3.841, 28.128], [5.768, 3.841, 29.485], [5.766, 5.755, 30.861], [3.842, 5.736, 32.214]]}, "run_times": ["r²SCAN+rVV10 relaxation of a strained layer in VASP, 2 runs (32 atoms): 696 to 949 s each on 16 vCPUs (AMD EPYC, Intel Xeon).", "r²SCAN and HSE06 levels of a strained layer in VASP, 2 runs (32 atoms): 376 to 755 s each on 16 vCPUs (AMD EPYC, Intel Xeon).", "r²SCAN levels of a strained layer, without and with spin–orbit coupling, in VASP, 2 runs (32 atoms): 212 to 309 s each on 16 vCPUs (AMD EPYC, Intel Xeon).", "r²SCAN relaxation of the superlattice in VASP (96 atoms): 368 s on 60 vCPUs (AMD EPYC)."]}